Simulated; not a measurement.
{"formula": "ScZr3Pt2", "space_group": "Pmc2_1", "property": "optical response and colour of a metal", "method": {"name": "r²SCAN", "program": "dft", "known_error": "In our tests on 21 metals, its reflectance near 633 nm missed the measured one by 4 percentage points in the median, but by 19 to 28 in copper, TiN and AuAl₂, and in an earlier test by 38 in VN."}, "notes": ["The spectrum is that of independent particles, without local fields or spin–orbit coupling. The free electrons' damping isn't calculated, but taken as 0.1 eV. The transitions between bands are smeared by 0.1 eV, and their lifetimes, which would smooth peaks and dips, are left out.", "A reflectance is a flat surface's at normal incidence, and the colour is that of its mirror reflection in daylight. They and ε are means over polarisations. The film is free-standing and has that mean ε, and the sunlight is AM1.5G. The sphere is far smaller than the wavelength, and a value for a range is a mean over photon energy.", "The lowest plasmon is taken as the first energy at which ε₁ rises through zero with an ε₂ under 2, or under 5 if that zero is sharp. The strongest peak of energy loss can lie far higher. Over 8 eV ε₁ often grazes zero, so the plasmon can be many eV wide, and another zero could have counted. Its energy hasn't been tested against measurement."], "structure": {"cell": {"a": 4.6, "b": 8.173, "c": 6.631}, "sites": [["Sc", "2a", 0, 0.0684, 0], ["Zr", "2a", 0, 0.334, 0.3536], ["Zr", "2b", 0.5, 0.1625, 0.67], ["Zr", "2b", 0.5, 0.4263, 0.0179], ["Pt", "2a", 0, 0.3382, 0.7579], ["Pt", "2b", 0.5, 0.1614, 0.2653]], "relaxed_in": "r²SCAN", "starting_structure": "a calculated one from the Alexandria database"}, "values": {"unscreened_plasma_energy_of_free_electrons_eV": 2.65, "least_unscreened_plasma_energy_over_polarisations_eV": 2.06, "polarisation_of_plasmon_and_onset": "along c", "lowest_plasmon_eV": 14.14, "interband_onset_eV": null, "reflectance_percent": {"450 nm": 46, "550 nm": 47, "633 nm": 50, "650 nm": 51}, "permittivity_at_633_nm": {"ε1": 1.4, "ε2": 18}, "interband_ε2": {"0.5 eV": 39, "0.75 eV": 34, "1 eV": 31, "1.25 eV": 32, "1.5 eV": 26, "2 eV": 17, "3 eV": 14, "5 eV": 13}, "colour_CIELAB": {"L*": 75, "a*": 1, "b*": 2, "C*": 2}, "sunlight_absorbed_by_an_opaque_piece_percent": 47, "daylight_through_a_10_nm_film_percent": 27, "width_of_hyperbolic_range_eV": 0.0, "absorption_of_a_small_sphere_in_water_um2_per_um3": {"400 to 700 nm": 14, "700 to 1350 nm": 4.8}, "mean_interband_ε2_from_800_to_2500_nm": 32}, "ground_state": {"method": "r²SCAN", "program": "dft", "energy_above_hull_meV_per_atom": 0, "magnetic_order": "none"}, "notes_on_the_results": {"notes": ["The free electrons' plasma energy is 2.65 eV (2.1 along a, 2.1 along b and 3.5 along c). The plasmon is given for light polarised along c, where the crystal conducts best. That polarisation's ε₁ first rises through zero at 0.74 eV, but with an ε₂ of 40 that is too damped to count as a plasmon. The lowest zero that is sharp, or has little loss, is the plasmon at 14.14 eV.", "Up to 8 eV, the mean ε₂ of the transitions between bands has a local peak of 13 at 4.8 eV. For light polarised along c, the ε₂ of the transitions between bands is already over 1 at 0.3 eV, the lowest energy that is looked at, so no onset is given. A clear window, in which it stays under 1 just above the plasmon, is looked for only where the plasmon lies under 5 eV.", "At 633 nm, by axis, ε is 2.4 + 15i along a, −0.20 + 22i along b and 2.1 + 18i along c. Depending on the polarisation, it reflects 46% along a, 55% along b and 50% along c, a contrast of 9 points.", "The absorption of a small sphere of it in water has no strong, clear peak between 0.5 and 5 eV, but rises to 42 μm² per μm³ by 5 eV. The sphere's plasmon needs ε₁ near −3.5 and a small ε₂.", "From 2.55 eV to 3.09 eV, ε₁ is negative for one polarisation and positive for another, and that is the widest of several such stretches. But to count as hyperbolic it has to be larger in size than ε₂ in both, and no such range is 0.05 eV wide. Within that stretch it comes nearest at 2.72 eV, where ε is 4.8 + 15i along a, 2.5 + 14i along b and −0.91 + 15i along c."]}, "run_times": {"this_property": ["r²SCAN single point with independent-particle optics (12 atoms, 240 k-points, 120-point k-mesh for the optics, 216 bands, k·p interpolation between the k-points): 2.8 min on 4 vCPUs (AMD EPYC)."]}}